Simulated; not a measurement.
{"material": "amorphous Ga₀.₈La₀.₂O₁.₅ on GaN", "family": "amorphous insulators on GaN and silicon carbide", "design": {"channel": "GaN", "host": "Ga", "guest": "La", "share": 0.2, "nitrogen": 0}, "what": "band alignment of amorphous Ga₀.₈La₀.₂O₁.₅ on GaN(0001)", "method": "The line-up is the mean of 10 stacks in r²SCAN, and the insulator's edges are the median of 6 vibrating cells in dielectric-dependent PBE0. All were quenched with the learned potential PET-MAD. The channel's edges are HSE06's, with spin–orbit coupling. The code is our DFT code, but for the channel's lattice and spin–orbit shift and the permittivity, which are VASP's. The interfaces are abrupt, with no interlayer. A stack has a gap if r²SCAN gives it over 0.3 eV at its one k-point. The others are averaged in, and the barriers are unsound if they are the majority. The optical permittivity is from r²SCAN in VASP.", "check_against_measurements": {"summary": "Barriers for holes were compared with 18 photoemission values from three groups, mostly of simple oxides on GaN. A change of insulator within one group's values was 0.63 eV off, against 1.03 eV for predicting no change, but among the metal oxides alone it was hardly better than predicting no change. Barriers for electrons failed the same check (1.6 eV off, no better than no change), and oxynitrides, the interface's own dipole and the other properties are unchecked.", "properties": {"barrier for holes": {"bar": "missed, with an error in a change of 0.63 eV, where 0.5 was allowed and predicting no change gives 1.03", "least_change_taken_as_resolved": "0.65 eV"}}, "failed": {"barrier for electrons": "an error in a change of 1.63 eV, against a bar of 0.50 and 1.60 for predicting no change"}}, "known_limit": "Against 12 measured cases on GaN and SiC, ten of this method's conduction edges were within about 0.8 eV, as often high as low. MgO's was about 3 eV too low, and that of an oxide of Al and Ti 1.5 eV too high. So a change in the barrier for electrons between insulators was no better than predicting none.", "caveats": ["By our own rule, a cell is partly crystallised if its cations' strongest Bragg peak is over half a perfect crystal's. Glassy ones have 0.15 to 0.4 of it, and some lie between.", "The hybrid's gaps of these glasses can miss those of real films by about 2 eV either way. Silica's is 9.9 eV against a measured 8.9 (Afanas'ev and Stesmans, 2000), and MgO's barriers on GaN are 2.3 eV for holes and 0.1 for electrons, against a measured 1.2 and 2.8 (Supardan and colleagues, 2019)."], "against_photoemission": "This very pair wasn't compared. In the check's Ga₂O₃ on GaN, the insulator's conduction edge over the channel's valence edge is 0.38 eV below one group's measured value, and the barrier for holes is within 0.1 eV of one group's measured value. This design may miss by another amount.", "percent_of_stacks_with_a_gap": 100.0, "channel_gap_ev": 3.154, "values": {"electron_barrier_ev": 0.932, "hole_barrier_ev": 0.968, "insulator_gap_ev": 5.054, "density_g_cm3": 5.166, "optical_permittivity": 3.494}, "standard_errors_of_sampling": {"electron_barrier_ev": 0.083, "hole_barrier_ev": 0.076, "insulator_gap_ev": 0.06, "density_g_cm3": 0.049, "optical_permittivity": 0.028}, "partly_crystallised_but_counted_with_the_rest": {"stacks": "0 of 10", "cells_of_the_glass": "0 of 6"}, "definitions": "The barrier for holes is the channel's valence edge less the insulator's, and that for electrons is the insulator's conduction edge less the channel's. By our own rule, the glass's valence edge passes over one filled level for every 20 anions, which in oxides usually puts it 0.2 to 0.7 eV under the highest, and with nitrogen can put it further. Its conduction edge passes over up to as many empty levels that are spread over fewer than ten atoms.", "run_times": ["r²SCAN and HSE06 on the channel's crystal in our DFT code (4 atoms): 11 s on 16 vCPUs (Intel Xeon).", "melt, quench and vibrations of the glass with PET-MAD, 6 runs (115 atoms): 2,805 to 3,115 s each on 4 vCPUs (AMD EPYC).", "r²SCAN relaxation of the glass in our DFT code, 6 runs (115 atoms): 160 to 260 s each on 16 vCPUs (AMD EPYC, Intel Xeon).", "levels of the glass in our DFT code, once with HSE06 and twice with dielectric-dependent PBE0, 6 runs (115 atoms): 448 to 508 s each on 16 vCPUs (AMD EPYC).", "melt and quench of the insulator on the channel with PET-MAD, 10 runs (302 atoms): 1,049 to 3,264 s each on 16 vCPUs (AMD EPYC, Intel Xeon).", "r²SCAN relaxation of the stack in our DFT code, 10 runs (392 atoms): 477 to 1,492 s each on 16 vCPUs (AMD EPYC, Intel Xeon)."]}